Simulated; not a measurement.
{"formula": "ThReBr", "space_group": "P-3m1", "property": "orbital make-up of the electronic states", "method": {"name": "r²SCAN+rVV10, with Löwdin's projections of the states", "program": "our DFT code", "known_error": "In our tests on 61 crystals, our DFT code and VASP agreed within 0.05 eV on a centre and 1 point on a share nine times in ten, but another choice of orbitals often changes a share by 10 to 60% of itself, and typically moves a centre by 0.1 eV, or by 0.3 for an early metal's d and 0.7 for a metal's p."}, "notes": ["Our DFT code projects the states on free atoms' orbitals, made orthogonal by Löwdin's method, and our own script averages over energy, so counts and shares are approximate.", "A shell's centre is the mean energy of the middle 80% of its filled states, over all its element's atoms, and its marks are the means around their 10% and 90% points. Its count includes its share of the bonds, so a formally empty shell has one too.", "Energies are from the Fermi level, and states are counted down to −12 eV, or −17 for Th 6d and Br 4p. A shell may have gaps between its marks, so its centre is a mean and needn't be a level. Weight in a distant band can pull a mark far out, and the centre too.", "Densities of states are of both spins, and are converged to about 5%, except beside narrow peaks and in dips. Those at the Fermi level are averaged over about 0.1 eV, so beside a steep edge they take in its tail.", "The rest of the states lies in shells that aren't named, such as most elements' outer s, or in no orbital, as between the atoms. Most metals' empty p shells aren't projected on, so their neighbours' counts and shares take in part of that weight.", "The d shell of Th is wide enough to take in part of the neighbours' states, so its weight in the filled states and at the Fermi level can be too high.", "The f shell of Th is empty in the free atom, so its count is mixed in from other states, and its weight in the filled states and at the Fermi level depends much on the projection."], "structure": {"cell": {"a": 4.184, "c": 11.17}, "sites": [["Th", "2c", 0, 0, 0.1861], ["Re", "2d", "1/3", "2/3", 0.0271], ["Br", "2d", "1/3", "2/3", 0.6353]], "relaxed_in": "r²SCAN+rVV10", "starting_structure": "a calculated one from the Alexandria database"}, "values": {"filled_shells": {"Th 6d": {"electrons_per_atom": 2.6, "centre_eV": -3.03, "lower_mark_eV": -6.0, "upper_mark_eV": -0.5}, "Th 5f": {"electrons_per_atom": 0.5, "centre_eV": -2.37, "lower_mark_eV": -4.6, "upper_mark_eV": -0.3}, "Re 5d": {"electrons_per_atom": 5.9, "centre_eV": -2.94, "lower_mark_eV": -4.6, "upper_mark_eV": -1.1}, "Br 4p": {"electrons_per_atom": 5.3, "centre_eV": -4.89, "lower_mark_eV": -5.7, "upper_mark_eV": -3.8}}, "states_at_the_fermi_level_per_eV_per_atom": 0.51, "mean_states_per_eV_per_atom_in_ranges_from_the_fermi_level": {"−1.5 to 0 eV": 0.45, "−0.3 to 0 eV": 0.55, "0 to 0.3 eV": 0.4, "0 to 1.5 eV": 0.8}, "shares_at_the_fermi_level_percent": {"Th 6d": 40, "Re 5d": 31, "Th 5f": 12, "Br 4p": 3, "the rest": 14}, "states_at_the_fermi_level_per_eV_per_atom_of_its_element": {"Th 6d": 0.61, "Th 5f": 0.19, "Re 5d": 0.47, "Br 4p": 0.045}}, "ground_state": {"method": "r²SCAN+rVV10", "program": "our DFT code", "energy_above_hull_meV_per_atom": 0, "magnetic_order": "none"}, "notes_on_the_results": {"notes": ["Within 1.5 eV of the Fermi level the density of states, per eV and atom and averaged over about 0.1 eV, is highest (1.36) at +1.10 eV. It stays above half of that from +0.58 to +1.28 eV. Within 1.5 eV of the Fermi level it is lowest (0.33) at +0.25 eV.", "These states are calculated without spin–orbit coupling, which would split Br 4p, Re 5d, Th 5f and Th 6d.", "The remaining notes are on the crystal's structure and ground state.", "The crystal's relaxation began in space group C2/m with 6 atoms in the primitive cell, and ended within 0.03 Å of the higher symmetry of space group P-3m1."]}, "run_times": {"this_property": ["Our DFT code, r²SCAN+rVV10 single point with density of states (6 atoms, 400 k-points, 1,944-point k-mesh for the density of states): 36 s on 16 vCPUs (Intel Xeon)."]}}